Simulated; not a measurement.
{"step": "HF* + O* → OH* + F*", "face": "θ-CuAl₂(001)", "about": "Part of a network of reactions for the thermal atomic layer deposition of CuAl2 on itself. The slab was cut from the crystal at rev-vdW-DF2's lattice (a = 6.044, c = 4.870 Å), and is 7.1 Å thick, with its lowest 55% of atoms held and Al outermost. In rev-vdW-DF2 it had the lowest surface energy of 29 endings of 9 low-index faces that aren't polar, each in its smallest cell, at chemical potentials midway between those of the film's equilibria with its two neighbouring solids. In rev-vdW-DF2's tests of this slab with Cl, CO and an adatom, a finer k-mesh than the energies' moved an energy of adsorption by up to 0.07 eV (5.8%), a wider cell (where the site was the same) by 0.02 eV (1.8%), and more held layers by 0.10 eV (8.0%), where the percentages are of those energies' mean size. The film is taken to be this form of the crystal, though it may grow in another, or be amorphous.", "method": "Plane-wave PAW DFT in our DFT code. rev-vdW-DF2 made the structures and vibrations, from starts that learned potentials proposed, and r²SCAN+rVV10, optB88-vdW and RPBE are single points on those structures. optB88-vdW is close kin to rev-vdW-DF2, so their agreement shows little, and RPBE has no dispersion, so it binds large fragments too weakly. A star marks what is adsorbed. Each fragment is alone in its cell on a clean face, where a film that grows is crowded and rough. Energies are electronic, with no zero-point energy unless they say so. The slab is Al64Cu24, with its lowest 48 atoms held, in a cell of 1.46 nm² by 22.5 Å, with a dipole correction. Its k-mesh is 3×3 for structures and 3×3 for energies, which are extrapolated from a Gaussian smearing of 0.2 eV. Each energy had a search for lower electronic states. rev-vdW-DF2's also tested for a magnet, and the other methods have spin only where it found one. Wavenumbers are with the slab held still, so by the reduced mass the stretch of a bond to one of its atoms is too low, by up to about half where that atom is much the lighter. Reactants and products are each at their lowest found, and apart, from runs that aren't among those timed here. Atoms count as bonded within 1.22 times the sum of their covalent radii plus 0.1 Å, and hollows of different stacking aren't told apart.", "search": "The learned potential PET-MAD began 18 scans and 40 guesses with the bonds half made, and refined the lowest, which it also tried at 24 other places. Another learned potential climbed from 32 copies of the lowest tops. DFT tried 1 of the lowest paths, and a lower one may exist. Moves between sites and conformers are taken to be faster than the step. One calculator jumped between all these structures, which is the likely cause of any warning on its trajectory's energy.", "known_errors": ["Against 15 barriers of small molecules on Ru, Rh, Ir and NiAl, derived from measurements (three are those of functionals that match molecular beams, one of them RPBE), the mean absolute error was 0.41 eV (46% of the mean size) in rev-vdW-DF2, 0.50 (55%) in r²SCAN+rVV10, 0.35 (39%) in optB88-vdW and 0.16 (18%) in RPBE. On average rev-vdW-DF2 put the 7 from the gas 0.56 eV (77%) too low, the 5 splittings on the surface 0.29 eV (31%) too low and the 3 recombinations 0.28 eV (22%) too high. In rev-vdW-DF2, 29 differences between them of over 0.2 eV (0.87 on average) were 58% off, and 86% had the right sign. So rev-vdW-DF2 missed our pass mark (0.2 eV and 25%, with differences under 50% off and 85% right in sign). RPBE met it. Trends between faces are barely tested. No measured case had a halogen, a precursor or a large ligand, or was on Mo or a silicide.", "A random 162 steps were searched again on PET-MAD alone, about three times as hard and from another seed. In rev-vdW-DF2 its top was over 0.1 eV lower (about 14% of a typical barrier) in 24, and that much higher in 11. Only 10 of the lower ones were converged saddles that lead to the products, and those were at most 0.5 eV lower.", "As a test of the program alone, VASP made r²SCAN+rVV10 single points on the same structures for 1099 steps of smaller fragments without spin. Its barriers differed from our DFT code's by a mean 0.004 eV (0.6% of their mean size), and by at most 0.03."], "outcome": "The top is a saddle that was converged on DFT's forces, with a negative curvature along its mode. DFT relaxations from its two sides gave the structures before and after it. Those could stop at 0.05 eV/Å, so either may be a shelf and no true minimum.", "top_above_the_reactants_eV": {"r²SCAN+rVV10": 0.62, "optB88-vdW": 0.44, "RPBE": 0.44}, "reaction_energy_eV": {"rev-vdW-DF2": -0.93, "r²SCAN+rVV10": -1.06, "optB88-vdW": -0.96, "RPBE": -0.93, "range": "0.13 eV, 13% of their mean size (0.13 eV without RPBE)", "signs": "agree"}, "rates": {"about": "By transition-state theory, at kT/h over the highest in free energy of the top and the two sides, with no tunnelling, diffusion or count of equivalent paths. Where two fragments meet, a constant is per site, and is to be multiplied by both coverages. The adsorbate's atoms vibrate harmonically on a rigid slab, with imaginary modes and those under 50 cm⁻¹ raised to that, which understates the entropy of what is loosely bound.", "°C": [200, 300, 400], "forward": {"rev-vdW-DF2_zero_point_change_to_the_top_eV": 0.04, "rev-vdW-DF2_prefactor_over_the_top_at_300_°C_per_s": "1.3e+12", "log10_rate_constant_per_s": {"rev-vdW-DF2": [6.9, 7.8, 8.4], "r²SCAN+rVV10": [5.1, 6.3, 7.1], "optB88-vdW": [7.0, 7.9, 8.5], "RPBE": [7.0, 7.9, 8.5], "range": [1.9, 1.6, 1.4], "range_without_RPBE": [1.9, 1.6, 1.4]}}, "backward": {"rev-vdW-DF2_zero_point_change_to_the_top_eV": -0.03, "rev-vdW-DF2_prefactor_over_the_top_at_300_°C_per_s": "4.4e+12", "log10_rate_constant_per_s": {"rev-vdW-DF2": [-1.7, 0.8, 2.6], "r²SCAN+rVV10": [-4.9, -1.8, 0.3], "optB88-vdW": [-1.9, 0.7, 2.4], "RPBE": [-1.6, 0.9, 2.6], "range": [3.3, 2.7, 2.3], "range_without_RPBE": [3.2, 2.6, 2.3]}}}, "in_rev-vdW-DF2": {"apart": {"HF*": "F to 1 Al", "O*": "O to 3 Al", "F*": "F to 1 Al", "OH*": "O to 2 Al"}, "along_the_path": {"before": {"eV_against_the_top_on_the_structures_mesh": -0.62, "parting_F1–H2_Å": 0.96, "forming_H2–O3_Å": 1.67, "bonded": "O to 3 Al"}, "top": {"eV_against_the_top_on_the_structures_mesh": 0.0, "parting_F1–H2_Å": 0.99, "forming_H2–O3_Å": 1.56, "bonded": "O to 2 Al"}, "after": {"eV_against_the_top_on_the_structures_mesh": -1.18, "parting_F1–H2_Å": 2.01, "forming_H2–O3_Å": 0.99, "bonded": "F to 1 Al; O to 2 Al"}}, "at_the_top": {"bonds_to_the_slab_Å": {"O3–Al(s)": [1.81, 1.83]}, "own_bonds_Å": {"F1–H2": 0.99}, "bader_charge_e": -1.75, "bader_charges_e": {"F1": -0.79, "H2": 0.69, "O3": -1.65}, "work_function_eV": {"clean": 4.06, "with_it": 4.37}, "largest_move_of_a_slab_atom_Å": 0.54, "wavenumbers_cm-1": "88i 60 114 242 442 474 913 988 2707", "structure_Å": "F1 0.00 0.00 2.45; H2 -0.49 0.80 2.12; O3 -1.13 1.94 1.28; Al(s) 0.14 2.12 0.00; Al(s) -2.53 1.24 0.32"}}, "notes_on_the_results": {"doubts": ["The minimum just before the top, with the reactants side by side, lies 0.19 eV below them apart, so the barrier from there is that much higher."]}, "run_times": ["a search for a fragment's poses with the learned potential PET-MAD (90 atoms): 244 s on 16 vCPUs (AMD EPYC).", "a search for a step's saddles with the learned potential PET-MAD (91 atoms): 1,545 s on 16 vCPUs (AMD EPYC).", "rev-vdW-DF2 search for a saddle and its ends in our DFT code, with the learned potential PET-MAD choosing the steps, 2 runs (91 atoms): 878 to 1,179 s each on 16 vCPUs (AMD EPYC).", "rev-vdW-DF2 relaxation of a slab in our DFT code (88 atoms): 45 s on 16 vCPUs (AMD EPYC).", "rev-vdW-DF2 single point on a slab in our DFT code, with a search for lower electronic states, 3 runs (88 to 91 atoms): 23 to 288 s each on 16 vCPUs (AMD EPYC).", "r²SCAN+rVV10 single point on a slab in our DFT code, with a search for lower electronic states, 2 runs (88 to 91 atoms): 96 to 191 s each on 16 vCPUs (AMD EPYC).", "optB88-vdW single point on a slab in our DFT code, with a search for lower electronic states, 2 runs (88 to 91 atoms): 29 to 65 s each on 16 vCPUs (AMD EPYC).", "RPBE single point on a slab in our DFT code, with a search for lower electronic states, 2 runs (88 to 91 atoms): 28 to 45 s each on 16 vCPUs (AMD EPYC).", "searches for saddles and their ends with a learned potential, and not DFT (91 atoms): 30 s on one shared H100.", "rev-vdW-DF2 force constants of an adsorbate by finite differences in our DFT code (91 atoms): 400 s on 16 vCPUs (AMD EPYC)."]}